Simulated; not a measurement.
{"formula": "ZnGa2O4", "space_group": "Fd-3m", "property": "point defect", "of": {"defect": "Cl on O's site"}, "method": {"name": "r²SCAN supercell at one k-point, searched from several starting structures in PBEsol, relaxed in VASP, given its energies by single points in our DFT code, corrected for its size, and set against HSE06's band edges", "program": "VASP 6.6.1 for the supercells' structures, with our DFT code for their energies, our DFT code for the band edges and the permittivity, and pydefect 0.10.1 for the correction", "known_error": "Twenty donors' levels were 0.15 eV from measured ones on average, but the seven deeper than 0.1 eV were 0.4 off and the worst 1.4; formation energies were 0.5 eV off for Schottky and Frenkel pairs, nearly all in halides, and a like calculation of neutral oxygen vacancies was 0.8 eV off. All those tests but the oxygen vacancies' had VASP's energies for the supercells, and not our DFT code's. The cells weren't relaxed again in our DFT code, which would usually change the energies only slightly."}, "notes": ["Charges from +1 to −1 were calculated, in a supercell of 84 atoms whose images lie 10.2 Å apart. There, at one mean-value k-point, away from Γ, VASP relaxed eight defect structures with PBEsol, and then, with r²SCAN, the best at each charge that the defect held. A relaxation stops, often at its first step in the second functional, once it is predicted to gain under 4 meV more in the first or 8 meV in the second, and that gain is counted. One that runs out of steps may have up to 50 meV left. The size correction (after Kumagai and Oba) uses a static permittivity of 10.5.", "The remaining notes are on the crystal's structure and ground state.", "The gap in r²SCAN is typically 20 to 30% too narrow, by our tests."], "caution": "Some of these results are doubtful; see the notes after them.", "values": {"host_band_gap_eV": 4.4, "stable_charges": [1, 0], "further_charges_may_be_stable": true, "transition_levels": [{"charges": "+1/0", "above_valence_band_eV": 4.37, "below_conduction_band_eV": 0.03, "kind": "shallow donor"}], "formation_energy_with_fermi_level_at_valence_band_top_eV": {"+1": -1.56, "0": 2.8}, "formation_energy_with_fermi_level_in_mid_gap_eV": 0.64, "growth_for_these_energies": {"favours_the_defect": "most", "chemical_potentials_from_elements_at_0_K_eV": {"Cl": -1.93, "O": -3.36}, "in_equilibrium_with": ["solid ZnCl₂ from the Materials Project", "solid GaO from our own calculations"]}}, "structure": {"origin_choice": 2, "cell": {"a": 8.328}, "sites": [["Zn", "8a", 0.125, 0.125, 0.125], ["Ga", "16d", 0.5, 0.5, 0.5], ["O", "32e", 0.2616, 0.2616, 0.2616]], "relaxed_in": "r²SCAN", "starting_structure": "a calculated one from the Materials Project"}, "ground_state": {"method": "r²SCAN", "program": "our DFT code", "energy_above_hull_meV_per_atom": 0, "magnetic_order": "none"}, "notes_on_the_results": {"notes": ["Aligned by the mean electrostatic potential, HSE06's valence-band top lies 0.85 eV below r²SCAN's, and its conduction-band bottom 0.32 eV above r²SCAN's, whose gap is 3.23 eV with the supercell's settings. Unless it is said below, a deep level stays put while those edges move, so its depth changes by that edge's shift.", "The formation energies and levels are from single points in our DFT code with r²SCAN, at the same k-point, on the structures that VASP relaxed: the perfect cell's and the defect's at charges of +1 and −1. The elements' energies are our DFT code's too, as the chemical potentials are. The structures, the spins, the orbitals that decide which states count and the band masses are VASP's. So are r²SCAN's own gap and band edges above.", "The level (+1/0) is shallow: no deeper state of its electron was found by a search that began in PBEsol, and a hydrogen-like model with a calculated band mass of 0.27 free-electron masses binds it by roughly 0.033 eV.", "At a charge of +1, it has 1 Zn at 2.31 Å and 3 Ga at 2.38 Å, where O had 1 Zn at 1.97 Å and 3 Ga at 1.99 Å, and lies 0.4 Å off the site, and one Zn atom has moved 0.7 Å away from the defect's site.", "At a charge of −1 each of the search's usual starting structures that settled in PBEsol left the extra electrons in its conduction band, which lies too low, or just below it, in an orbital that reaches far from the defect. In the perfect supercell, the best of nine other k-points puts the lowest empty level 1.12 eV higher than the usual one does. So four distorted starting structures were relaxed again at that k-point, whose total energies can't be set against the usual one's. The lowest structure that kept those electrons localised was relaxed in r²SCAN at the usual k-point, and kept them there too. Their orbital's largest share, 32%, is on one Ga.", "These numbers aren't settled, and are only for information. With the Fermi level at the valence-band top, the formation energy came out at 9.63 eV at a charge of −1.", "Cl₂ and O₂ are taken as no richer than at 1000 K and 1 bar, and all else is at 0 K. With the Fermi level less than 1.56 eV above the valence-band top its energy is below zero, so it would form until it had pushed the Fermi level back.", "A DX centre isn't ruled out, since the search tried only a few distorted starting structures at a charge of −1. Only the nearest neighbours are listed, so longer bonds may be left out. HSE06 often makes so wide a gap too narrow, by a few tenths of an eV or, in the widest, by over 2 eV, so levels may lie further from one edge or both than is given, and one just inside the true gap may be missed. The edges' error also passes into the formation energies of charged states, and of those with a shallow or localised carrier.", "The remaining notes are on the crystal's structure and ground state.", "Learned potentials relaxed some other structures of this formula and put them higher, and DFT didn't calculate them, so one may still be lower."]}, "run_times": {"this_property": ["Our DFT code, r²SCAN single point, 4 runs: from 5 s (14 atoms, 4×4×4 k-mesh) to 71 s (84 atoms, 1 k-point) on 4 vCPUs (Intel Xeon), summing to 2.8 min.", "Our DFT code, HSE06 single point with band energies (14 atoms, 4×4×4 k-mesh, bands at 1 k-point): 22 s on 16 vCPUs (AMD EPYC).", "Our DFT code, r²SCAN single point with band energies (14 atoms, 5×5×5 k-mesh, bands at 4 k-points): 6 s on 4 vCPUs (AMD EPYC).", "Our DFT code, r²SCAN DFPT Γ-point phonons, permittivity and Born charges with their ground state (14 atoms, 4×4×4 k-mesh, 4×4×4 k-mesh for the density and further k-points of its own for the field's response): 13 s on 16 vCPUs (AMD EPYC).", "pydefect, finite-size charge corrections, 9 runs: 2 to 3 s each on 4 vCPUs, summing to 19 s.", "Its runs, timed or not, include those on the perfect crystal, and any on an element, but not those behind its hull of competing phases."]}}